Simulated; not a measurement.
{"formula": "CuNi3O6", "space_group": "Cmmm", "property": "relaxed structure and formation energy", "method": {"name": "r²SCAN+U (U = 3 eV on Cu and 2.4 eV on Ni)", "program": "dft", "known_error": "On oxides, oxysalts and halides of mono- and divalent Cu in our tests, each left out of the fit of its elements' energies, it missed measured formation enthalpies by 0.02 eV per atom on average. Its competing phases and elements may have used one too. Put on one zero, their energies agreed within 0.13 meV per atom in nine of ten, but about one magnetic run in fifty ended in another state."}, "notes": ["A learned potential took the relaxation's first steps, and DFT finished it. No distortion of lower symmetry was looked for, except any that an order of spins or orbitals brings, so the crystal may be unstable against one.", "The hull is built from a list of measured and predicted phases of these elements, in the same method. Most of those were relaxed by a learned potential and then loosely by DFT, which in a few left the potential's cell as it was.", "The energies of the metals with a U, and of O₂, F₂ and Cl₂, each have a shift that is fitted to measured formation enthalpies.", "The states at the Fermi level are averaged over about 0.1 eV.", "A label such as Ni1 counts that element's sites, in the structure's order.", "The formation energy is relative to Cu's fitted energy, Ni's fitted energy and O₂'s fitted energy.", "Our list of phases has no other structure of this formula, so none was compared.", "r²SCAN+U can choose the wrong magnetic order, or give one to a crystal that really has none."], "caution": "Some of these results are doubtful; see the notes after them.", "structure": {"cell": {"a": 6.881, "b": 9.386, "c": 2.846}, "sites": [["Cu", "2a", 0, 0, 0], ["Ni", "2b", 0.5, 0, 0], ["Ni", "4f", 0.25, 0.25, 0.5], ["O", "4j", 0, 0.1522, 0.5], ["O", "8p", 0.1929, 0.3711, 0]], "relaxed_in": "r²SCAN+U (U = 3 eV on Cu and 2.4 eV on Ni)", "before_relaxation": {"source": "a calculated one from the Open Quantum Materials Database", "space_group": "Cmmm", "cell": {"a": 7.201, "b": 9.335, "c": 2.866}, "sites": [["Cu", "2a", 0, 0, 0], ["Ni", "2b", 0.5, 0, 0], ["Ni", "4f", 0.25, 0.25, 0.5], ["O", "4j", 0, 0.1319, 0.5], ["O", "8p", 0.179, 0.3685, 0]]}}, "values": {"formation_energy_eV_per_atom": -0.766, "energy_above_hull_meV_per_atom": 144, "band_gap_eV": 0.0, "states_at_fermi_level_per_eV_per_atom": 0.12, "unenhanced_sommerfeld_coefficient_mJ_per_K2_per_mol_of_atoms": 0.29, "density_g_per_cm3": 6.06, "volume_Å3_per_atom": 9.19, "magnetic_order": "ferrimagnetic", "kind_of_order_is_decided_in_this_method": true, "net_moment_μB_per_formula_unit": 0.99, "dimensions_of_bonding": 3, "is_polar": false, "nearest_neighbours_Å": {"Ni–O": 1.8, "Cu–O": 2.02}, "neighbours": {"Cu": "8 O (4 at 2.02 and 4 at 2.43 Å)", "Ni1": "4 O at 1.80 Å [NiO₄ square, angles 85 to 95°]", "Ni2": "6 O (4 at 1.86 and 2 at 1.95 Å) [NiO₆ octahedron, angles 80 to 100°]", "O1": "2 Ni at 1.95 Å and 2 Cu at 2.02 Å", "O2": "3 Ni (1 at 1.80 and 2 at 1.86 Å) and 1 Cu at 2.43 Å"}, "shortest_distances_of_other_pairs_Å": {"Cu–Cu": 2.85, "Ni–Ni": 2.85, "Cu–Ni": 3.24}, "lowest_mixture_of_other_formulas": [{"formula": "Ni7O8", "space_group": "Fm-3m", "share_of_atoms": 0.643, "formation_energy_eV_per_atom": -1.166, "structure_is_from": "our own calculations"}, {"formula": "CuO", "space_group": "P4_2/mmc", "share_of_atoms": 0.2, "formation_energy_eV_per_atom": -0.803, "structure_is_from": "the Materials Project"}, {"formula": "O2", "share_of_atoms": 0.157}], "energy_above_that_mixture_meV_per_atom": 144}, "notes_on_the_results": {"notes": ["Occupations of the d shells' natural orbitals, out of 1 for each spin, with U = 3 eV on Cu and 2.4 eV on Ni: Cu, majority 1.00 × 2, 0.99 × 3 and minority 0.99 × 2, 0.98, 0.94, 0.39; Ni1, majority 0.99, 0.98 × 2, 0.95, 0.44 and minority 0.95, 0.94 × 2, 0.76, 0.45; Ni2, majority 0.99 × 3, 0.74, 0.66 and minority 1.00 × 2, 0.99, 0.39, 0.38.", "The electrons with a U may settle in several states, and this is the lowest that a search found in this cell.", "It has no gap, as the valence and conduction bands overlap, by at least 0.52 eV.", "The crystal comes out as a metal with its U, which suits insulators: a U favours moments, and an order of charges or orbitals that would open a gap can be missed."]}, "run_times": {"relaxation_and_ground_state": ["The learned potential PET-OMat, first guess at the structure, which DFT may not use (10 atoms): 9 s on 4 vCPUs (Intel Xeon).", "r²SCAN+U single point, 23 runs (10 atoms): from 6 s (72 k-points, spin-polarised, light settings) to 30 s (288 k-points, spin-polarised, light settings) on 4 vCPUs (AMD EPYC), summing to 5.6 min.", "r²SCAN+U single point, 15 runs (spin-polarised): from 13 s to 23 s (both of those: 20 atoms, 144 k-points, light settings) on 16 vCPUs (AMD EPYC), summing to 4.3 min.", "r²SCAN+U search for the lowest filling of the orbitals, 3 runs (10 atoms, 45 k-points, spin-polarised, light settings): 7 to 47 s each on 4 vCPUs (AMD EPYC), summing to 96 s.", "r²SCAN+U relaxation, 6 runs (10 atoms, spin-polarised): from 17 s (432 k-points, 5 steps) to 31 s (384 k-points, 10 steps) on 16 vCPUs (AMD EPYC), summing to 2.4 min.", "r²SCAN+U single point, 2 runs (10 atoms, 288 k-points, spin-polarised, light settings): 82 s to 3.0 min each on 4 vCPUs (AMD EPYC).", "r²SCAN+U single point with band energies, 6 runs (10 atoms, 882 k-points, spin-polarised): from 11 s (bands at 17 k-points) to 30 s (bands at 620 k-points) on 16 vCPUs (AMD EPYC), summing to 2.0 min.", "Together these used 3.1 vCPU-hours."]}}